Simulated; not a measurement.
{"formula": "La2FeZnC", "space_group": "P4/mmm", "property": "optical response and colour of a metal", "method": {"name": "r²SCAN", "program": "dft", "known_error": "In our tests on 21 metals, its reflectance near 633 nm missed the measured one by 4 percentage points in the median, but by 19 to 28 in copper, TiN and AuAl₂, and in an earlier test by 38 in VN."}, "notes": ["The spectrum is that of independent particles, without local fields or spin–orbit coupling. The free electrons' damping isn't calculated, but taken as 0.1 eV. The transitions between bands are smeared by 0.1 eV, and their lifetimes, which would smooth peaks and dips, are left out.", "A reflectance is a flat surface's at normal incidence, and the colour is that of its mirror reflection in daylight. They and ε are means over polarisations. The film is free-standing and has that mean ε, and the sunlight is AM1.5G. The sphere is far smaller than the wavelength, and a value for a range is a mean over photon energy.", "These are the figures of the magnetic order that is given, and can change much with that order. The plasma energy and colour can be far off if the moments are false. r²SCAN misplaces the f levels of La, so the transitions from or to them are unreliable.", "The lowest plasmon is taken as the first energy at which ε₁ rises through zero with an ε₂ under 2, or under 5 if that zero is sharp. The strongest peak of energy loss can lie far higher. Over 8 eV ε₁ often grazes zero, so the plasmon can be many eV wide, and another zero could have counted. Its energy hasn't been tested against measurement.", "The remaining notes are on the crystal's structure and ground state.", "r²SCAN puts the magnetic metals Cr, Fe and Co too low in energy beside many of their compounds, so one that has been made can seem unstable, most of all where that element is among its competing phases.", "r²SCAN can give a metal moments that are too large, or that the real one lacks, and can choose the wrong order."], "values": {"unscreened_plasma_energy_of_free_electrons_eV": 2.62, "least_unscreened_plasma_energy_over_polarisations_eV": 1.97, "polarisation_of_plasmon_and_onset": "across c", "lowest_plasmon_eV": 12.96, "interband_onset_eV": null, "reflectance_percent": {"450 nm": 54, "550 nm": 54, "633 nm": 53, "650 nm": 54}, "permittivity_at_633_nm": {"ε1": -1.7, "ε2": 17}, "interband_ε2": {"0.5 eV": 76, "0.75 eV": 49, "1 eV": 35, "1.25 eV": 21, "1.5 eV": 22, "2 eV": 17, "3 eV": 8.4, "5 eV": 6.3}, "plasmonic_quality_−ε1/ε2_at_633_nm": 0.1, "colour_CIELAB": {"L*": 78, "a*": 0, "b*": -1, "C*": 1}, "sunlight_absorbed_by_an_opaque_piece_percent": 43, "daylight_through_a_10_nm_film_percent": 27, "width_of_hyperbolic_range_eV": 0.0, "absorption_of_a_small_sphere_in_water_um2_per_um3": {"400 to 700 nm": 21, "700 to 1350 nm": 6.3}, "mean_interband_ε2_from_800_to_2500_nm": 38}, "structure": {"cell": {"a": 5.364, "c": 3.753}, "sites": [["La", "2e", 0, 0.5, 0.5], ["Fe", "1a", 0, 0, 0], ["Zn", "1c", 0.5, 0.5, 0], ["C", "1b", 0, 0, 0.5]], "relaxed_in": "r²SCAN", "starting_structure": "a calculated one from the Alexandria database"}, "ground_state": {"method": "r²SCAN", "program": "dft", "energy_above_hull_meV_per_atom": 41, "magnetic_order": "antiferromagnetic"}, "notes_on_the_results": {"notes": ["The free electrons' plasma energy is 2.62 eV (2.9 across c and 2.0 along c). The plasmon is given for light polarised across c, where the crystal conducts best. That polarisation's ε₁ first rises through zero at 0.38 eV, but with an ε₂ of 75 that is too damped to count as a plasmon. The lowest zero that is sharp, or has little loss, is the plasmon at 12.96 eV.", "For light polarised across c, the ε₂ of the transitions between bands is already over 1 at 0.3 eV, the lowest energy that is looked at, so no onset is given. A clear window, in which it stays under 1 just above the plasmon, is looked for only where the plasmon lies under 5 eV.", "At 633 nm, depending on the polarisation, it reflects 51% across c and 57% along c, a contrast of 6 points.", "The absorption of a small sphere of it in water has no strong, clear peak between 0.5 and 5 eV, but rises to 73 μm² per μm³ by 5 eV. The sphere's plasmon needs ε₁ near −3.5 and a small ε₂.", "From 3.95 eV to 4.64 eV, ε₁ is negative for one polarisation and positive for another, and that is the widest of several such stretches. But to count as hyperbolic it has to be larger in size than ε₂ in both, and no such range is 0.05 eV wide. Within that stretch it comes nearest at 4.12 eV, where ε is 0.97 + 5.8i across c and −2.0 + 8.2i along c."]}, "run_times": {"this_property": ["r²SCAN single point with independent-particle optics (10 atoms, 392 k-points, 196-point k-mesh for the optics, 175 bands, k·p interpolation between the k-points, spin-polarised): 3.4 min on 4 vCPUs (AMD EPYC)."]}}